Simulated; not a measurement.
{"formula": "BaAl3Ge2", "space_group": "C2/m", "property": "optical response and colour of a metal", "method": {"name": "r²SCAN", "program": "dft", "known_error": "In our tests on 21 metals, its reflectance near 633 nm missed the measured one by 4 percentage points in the median, but by 19 to 28 in copper, TiN and AuAl₂, and in an earlier test by 38 in VN."}, "notes": ["The spectrum is that of independent particles, without local fields or spin–orbit coupling. The free electrons' damping isn't calculated, but taken as 0.1 eV. The transitions between bands are smeared by 0.1 eV, and their lifetimes, which would smooth peaks and dips, are left out.", "A reflectance is a flat surface's at normal incidence, and the colour is that of its mirror reflection in daylight. They and ε are means over polarisations. The film is free-standing and has that mean ε, and the sunlight is AM1.5G. The sphere is far smaller than the wavelength, and a value for a range is a mean over photon energy.", "The lowest plasmon is taken as the first energy at which ε₁ rises through zero with an ε₂ under 2, or under 5 if that zero is sharp. The strongest peak of energy loss can lie far higher. Over 8 eV ε₁ often grazes zero, so the plasmon can be many eV wide, and another zero could have counted. Its energy hasn't been tested against measurement."], "values": {"unscreened_plasma_energy_of_free_electrons_eV": 2.17, "least_unscreened_plasma_energy_over_polarisations_eV": 1.34, "polarisation_of_plasmon_and_onset": "in the direction in which the crystal conducts best", "lowest_plasmon_eV": 12.58, "interband_onset_eV": null, "reflectance_percent": {"450 nm": 55, "550 nm": 52, "633 nm": 51, "650 nm": 50}, "permittivity_at_633_nm": {"ε1": 15, "ε2": 23}, "interband_ε2": {"0.5 eV": 38, "0.75 eV": 18, "1 eV": 20, "1.25 eV": 18, "1.5 eV": 16, "2 eV": 23, "3 eV": 25, "5 eV": 6.7}, "colour_CIELAB": {"L*": 78, "a*": 0, "b*": -3, "C*": 3}, "sunlight_absorbed_by_an_opaque_piece_percent": 48, "daylight_through_a_10_nm_film_percent": 17, "width_of_hyperbolic_range_eV": 0.0, "absorption_of_a_small_sphere_in_water_um2_per_um3": {"400 to 700 nm": 8.4, "700 to 1350 nm": 4.1}, "mean_interband_ε2_from_800_to_2500_nm": 21}, "structure": {"cell": {"a": 16.103, "b": 4.265, "c": 9.611, "beta": 121.38}, "sites": [["Ba", "4i", 0.1431, 0, 0.0509], ["Al", "4i", 0.0882, 0, 0.3994], ["Al", "4i", 0.2822, 0, 0.5955], ["Al", "4i", 0.4314, 0, 0.3485], ["Ge", "4i", 0.1697, 0, 0.7147], ["Ge", "4i", 0.4645, 0, 0.788]], "relaxed_in": "r²SCAN", "starting_structure": "a calculated one from the Alexandria database"}, "ground_state": {"method": "r²SCAN", "program": "dft", "energy_above_hull_meV_per_atom": 101, "magnetic_order": "none"}, "notes_on_the_results": {"notes": ["The free electrons' plasma energy is 2.17 eV (3.0 along b, 1.8 at 13° from a and 1.3 at 45° from c). The plasmon is given for light polarised in the direction in which the crystal conducts best. That polarisation's ε₁ first rises through zero at 1.08 eV, but with an ε₂ of 19 that is too damped to count as a plasmon. The lowest zero that is sharp, or has little loss, is the plasmon at 12.58 eV.", "Up to 8 eV, the mean ε₂ of the transitions between bands has a local peak of 26 at 2.4 eV. For light polarised in the direction in which the crystal conducts best, the ε₂ of the transitions between bands is already over 1 at 0.3 eV, the lowest energy that is looked at, so no onset is given. A clear window, in which it stays under 1 just above the plasmon, is looked for only where the plasmon lies under 5 eV.", "At 633 nm, depending on the polarisation, the reflectance runs from 46 to 55%, a contrast of 9 points.", "The absorption of a small sphere of it in water has no strong, clear peak between 0.5 and 5 eV, but rises to 62 μm² per μm³ by 5 eV. The sphere's plasmon needs ε₁ near −3.5 and a small ε₂.", "From 2.45 eV to 3.36 eV, ε₁ is negative for one polarisation and positive for another, and that is the widest of several such stretches. But to count as hyperbolic it has to be larger in size than ε₂ in both, and no such range is 0.05 eV wide. Within that stretch it comes nearest at 3.02 eV, where ε is −7.8 + 24i at 8° from a and 8.1 + 25i nearly perpendicular to the ab plane."]}, "run_times": {"this_property": ["r²SCAN single point with independent-particle optics (12 atoms, 240 k-points, 137 bands, k·p interpolation between the k-points): 54 s on 16 vCPUs (AMD EPYC)."]}}